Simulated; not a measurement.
{"formula": "Sr6Y2Al4O15", "space_group": "C2", "property": "point defect", "of": {"defect": "F on O's site", "site": ["O", "4c", 0.0706, 0.6136, 0.6918]}, "method": {"name": "HSE06 supercell at one k-point, with the atoms held where r²SCAN left them after a search in PBEsol, and corrected for its size", "program": "VASP 6.6.1, with our DFT code for the band gap and the permittivities, and pydefect 0.10.1 for the correction", "known_error": "Twenty donors' levels were 0.13 eV from measured ones on average, but the eight deeper than 0.1 eV were 0.3 off and the worst 1.2."}, "notes": ["Only the nearest neighbours are listed, so longer bonds may be left out.", "The remaining notes are on the crystal's structure and ground state.", "The gap in r²SCAN is typically 20 to 30% too narrow, by our tests."], "caution": "Some of these results are doubtful; see the notes after them.", "values": {"host_band_gap_eV": 5.72, "stable_charges": null, "transition_levels": [{"charges": "+1/-1", "above_valence_band_eV": null, "below_conduction_band_eV": null}]}, "structure": {"cell": {"a": 17.58, "b": 5.733, "c": 7.697, "beta": 90.75}, "sites": [["Sr", "2a", 0, 0, 0], ["Sr", "2b", 0, 0.9351, 0.5], ["Sr", "4c", 0.1591, 0.5644, 0.9671], ["Sr", "4c", 0.1733, 0.5451, 0.5042], ["Y", "4c", 0.157, 0.0404, 0.2463], ["Al", "4c", 0.0131, 0.5004, 0.2267], ["Al", "4c", 0.1907, 0.0521, 0.7561], ["O", "2a", 0, 0.5037, 0], ["O", "4c", 0.0432, 0.2159, 0.272], ["O", "4c", 0.0706, 0.6136, 0.6918], ["O", "4c", 0.0883, 0.7039, 0.2589], ["O", "4c", 0.1371, 0.0324, 0.9481], ["O", "4c", 0.1592, 0.0398, 0.5372], ["O", "4c", 0.2399, 0.3199, 0.7667], ["O", "4c", 0.2393, 0.3293, 0.2269]], "relaxed_in": "r²SCAN", "starting_structure": "a calculated one from the Materials Project"}, "ground_state": {"method": "r²SCAN", "program": "our DFT code", "energy_above_hull_meV_per_atom": 0, "magnetic_order": "none"}, "notes_on_the_results": {"notes": ["Charges from +1 to −1 were calculated, in a supercell of 81 atoms whose images lie 9.6 Å apart. There, at one k-point, VASP relaxed eleven defect structures with PBEsol, and then, with r²SCAN, the best at each charge that the defect held. A relaxation stops, often at its first step in the second functional, once it is predicted to gain under 4 meV more in the first or 8 meV in the second, and that gain is counted. One that runs out of steps may have up to 50 meV left. The size correction (after Kumagai and Oba) uses a static permittivity of 12 to 21 by axis. Of three sites it is on the one that is lowest at a charge of +1, by 0.59 and 0.91 eV in PBEsol. Its other charges were started only there, and on another site its levels may differ. Of the eight sites that O has, only three were calculated.", "VASP then ran HSE06 on two of the defect's structures and on the perfect cell, with the atoms held. Those are the states that were stable in r²SCAN or might become so, and the hybrid hasn't tested any other charge. The valence-band top is the perfect cell's highest level, moved by r²SCAN's step from its k-point to the true top, and the gap of 5.7 eV is HSE06's by our DFT code.", "As the Fermi level rises through the gap, the defect's charge seems to go from +1 to −1. (+1/−1) isn't settled: at a charge of 0, the search for a trapped electron found only one that has at most a quarter of its orbital on any one atom, and whose depth this method can't give. Whatever that state's energy, the charges +1 and −1 cross 5.09 eV above the valence-band top and 0.63 eV below the conduction-band bottom, so the donor level is at least that deep. The charge of −1 may not be stable at all, since the state at a charge of 0 may lie lower.", "Counting from the valence-band top, the study from r²SCAN's energies, in the same gap, has (+1/−1) unsettled at 5.09 eV.", "At a charge of +1, it has 1 Al at 1.75 Å and 1 Sr at 2.42 Å, where O had 1 Al at 1.73 Å and 1 Sr at 2.36 Å, and lies 0.5 Å off the site. At a charge of −1, it has 1 Al at 1.92 Å and 4 Sr at 2.66 to 2.76 Å, where O had 1 Al at 1.73 Å and 3 Sr at 2.36 to 2.66 Å, and lies 1.4 Å off the site.", "HSE06 often makes so wide a gap too narrow, by a few tenths of an eV or, in the widest, by over 2 eV, so levels may lie further from one edge or both than is given, and one just inside the true gap may be missed."]}, "run_times": {"this_property": ["Our DFT code, r²SCAN single point (27 atoms, 24 k-points): 18 s on 4 vCPUs (Intel Xeon).", "Our DFT code, HSE06 single point with band energies (27 atoms, 15 k-points, bands at 3 k-points): 6.9 min on 16 vCPUs (Intel Xeon).", "Our DFT code, r²SCAN single point with band energies (27 atoms, 50 k-points, bands at 4 k-points): 35 s on 16 vCPUs (Intel Xeon).", "Our DFT code, r²SCAN DFPT Γ-point phonons, permittivity and Born charges with their ground state (27 atoms, 24 k-points, 48-point k-mesh for the field's response in a reduced basis): 33 min on 16 vCPUs (Intel Xeon).", "pydefect, finite-size charge corrections, 17 runs: 2 to 4 s each on 4 vCPUs, summing to 46 s.", "Its runs, timed or not, include those on the perfect crystal, and the semilocal search for the defect's structures."]}}